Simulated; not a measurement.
{"formula": "Ti6FeAs2", "space_group": "P-62m", "property": "magnetic ordering temperature, exchange couplings and magnons", "method": {"name": "r²SCAN linear response, with a classical Monte Carlo", "program": "The DFT code and UppASD 6.0.2"}, "notes": ["The spins are turned slightly, with all the electrons free to relax, and the energy is mapped on E = −Σ J e·e over pairs of unit vectors, so a positive J favours parallel spins.", "The response is on a k-mesh of 384 points, with 192 empty bands and a smearing of 0.1 eV.", "The model leaves out anisotropy, which can hold a collinear order against a small gain.", "The Curie–Weiss temperature is much rougher than an ordering temperature, and can have the wrong sign where couplings compete.", "A coupling's neighbours are the number of such pairs that an atom of its first site has, on average.", "An element's sites are numbered as they come in the structure.", "The remaining notes are on the crystal's structure and ground state.", "r²SCAN puts the magnetic metals Cr, Fe and Co too low in energy beside many of their compounds, so one that has been made can seem unstable, most of all where that element is among its competing phases.", "r²SCAN can give a metal moments that are too large, or that the real one lacks, and can choose the wrong order."], "caution": "Some of these results are doubtful; see the notes after them.", "values": {"neel_temperature_K": null, "mean_field_temperature_K": null, "curie_weiss_temperature_K": 316, "model_keeps_the_order": false, "magnon_bandwidth_meV": null, "mean_spins_with_what_they_induce_μB": {"Fe": 0.51}, "chief_couplings": [{"pair": "Fe–Fe", "distance_Å": 3.32, "neighbours": 2, "spins": "opposed", "J_meV": 19.3}, {"pair": "Fe–Fe", "distance_Å": 6.65, "neighbours": 2, "spins": "parallel", "J_meV": 14.7}, {"pair": "Fe–Fe", "distance_Å": 7.72, "neighbours": 12, "spins": "33% opposed", "J_meV": 0.9}, {"pair": "Fe–Fe", "distance_Å": 9.97, "neighbours": 2, "spins": "opposed", "J_meV": 2.1}]}, "structure": {"cell": {"a": 6.968, "c": 3.323}, "sites": [["Ti", "3f", 0.4088, 0, 0], ["Ti", "3g", 0.752, 0, 0.5], ["Fe", "1a", 0, 0, 0], ["As", "2d", "1/3", "2/3", 0.5]], "relaxed_in": "r²SCAN", "starting_structure": "a calculated one from the Open Quantum Materials Database"}, "ground_state": {"method": "r²SCAN", "program": "dft", "energy_above_hull_meV_per_atom": 44, "magnetic_order": "antiferromagnetic", "kind_of_order_is_decided_in_this_method": false}, "notes_on_the_results": {"notes": ["With all its spins parallel, the crystal lies 0.79 meV per spin above this order in r²SCAN, which is far more than in the model. So its spins don't follow the model, and none of these values can be relied on.", "In this calculation it is a metal. The moment on Ti1 (0.44 μB) counts as induced, and not as a spin.", "All of one atom's couplings add up to: Fe −10.4 meV. In such a sum each counts as positive where it favours this order. The model fades them out between 7 and 14 Å, and each sum is of the faded ones, though the chief couplings are given whole. Pairs that the crystal's symmetry relates have different couplings in this order, which no Heisenberg model on a rigid lattice would give. The couplings are therefore averaged, and then add up to: Fe −7.92 meV. In the model, parallel spins lie 45 meV per spin below this order, with the structure held.", "Cooled in UppASD, the model ends in another collinear order, 45 meV per spin below this order. In that state the Fe–Fe pairs at 3.32 Å that are opposed in this order have a mean cosine of +1.00, and the Fe–Fe pairs at 7.72 Å that are opposed in this order have a mean cosine of +1.00. That is for the averaged couplings. With those that were calculated, a small turn lowers this order's energy markedly, so a canted state or another order may lie lower.", "In a classical Monte Carlo (UppASD) the cooled state orders at 189 K, against 316 K in mean field. Since that state isn't the collinear order that was calculated, neither of its temperatures is given as a value. Couplings from small turns may not hold so far from the calculated order, so they suggest only that turning some spins would lower it. Moments this small change their size as they turn, which the model leaves out, so the temperatures may be wrong by a factor of two or more.", "The remaining notes are on the crystal's structure and ground state.", "The magnetic order is undecided, since the lowest states are too close to rank with confidence."]}, "run_times": {"this_property": ["r²SCAN single point (18 atoms, 72 k-points, spin-polarised, light settings): 67 s on 4 vCPUs (AMD EPYC).", "r²SCAN single point with exchange couplings (18 atoms, 384 k-points, spin-polarised): 55 min on 16 vCPUs (AMD EPYC).", "UppASD, classical Heisenberg Monte Carlo temperature scan with the model's ground state (2 spins and 86 couplings per cell, supercells of some thousands of spins): 42 s on 16 vCPUs (AMD EPYC).", "Together these used 15 vCPU-hours."]}}